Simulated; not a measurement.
{"formula": "GaN", "space_group": "F-43m", "property": "effective masses", "method": {"name": "r²SCAN without spin–orbit coupling or phonons, as the bare bands' conductivity masses, averaged over each edge's carriers at 300 K", "program": "The DFT code and BoltzTraP2 26.3.1", "known_error": "In our tests against HSE06 with spin–orbit coupling, r²SCAN's mean masses were 8% off for the electrons of 12 semiconductors and 13% off for the holes of nine, which were mostly too light."}, "notes": ["The distance to the next band is the least at one k-point, among the states within 0.1 eV of the edge.", "The remaining notes are on the crystal's structure and ground state.", "The gap in r²SCAN is typically 20 to 30% too narrow, by our tests."], "structure": {"cell": {"a": 4.498}, "sites": [["Ga", "4a", 0, 0, 0], ["N", "4c", 0.25, 0.25, 0.25]], "relaxed_in": "r²SCAN", "starting_structure": "a calculated one from the Open Quantum Materials Database"}, "values": {"electron_mass_mₑ": 0.18, "electron_density_of_states_mass_mₑ": 0.18, "effective_density_of_conduction_states_at_300_K_per_cm3": 1.9e+18, "conduction_bottom_at": "Γ", "distance_to_the_next_conduction_band_eV": "over 5", "hole_mass_mₑ": 0.92, "hole_density_of_states_mass_mₑ": 2.9, "effective_density_of_valence_states_at_300_K_per_cm3": 1.3e+20, "valence_top_at": "Γ", "distance_to_the_next_valence_band_eV": 0.0}, "measured": ["Measured: electron mass 0.15 m_e (zincblende, band edge).", "Measured: electron mass 0.15 m_e (zincblende).", "Measured on GaN (wurtzite, P63mc): hole mass 0.8 m_e (approximate).", "Measured on GaN (hexagonal, P63mc): hole mass 0.6 m_e (298 K).", "Measured on GaN (phase not stated): hole mass 0.6 m_e (4 K)."], "ground_state": {"method": "r²SCAN", "program": "dft", "energy_above_hull_meV_per_atom": 7, "magnetic_order": "none"}, "notes_on_the_results": {"notes": ["Electrons, whose edge lies at Γ: 0.18 mₑ in all directions. Their density-of-states mass, with all bands and valleys, is 0.18 mₑ. At the edge's own wavevector, the next band lies 8.89 eV higher. Among the states within 0.1 eV of the edge, that vertical distance falls to about 8.72 eV.", "Three bands meet at the valence top.", "The remaining notes are on the crystal's structure and ground state.", "The crystal lies 7 meV per atom above another structure of this formula, one from the Materials Project in space group P6_3mc."]}, "run_times": {"this_property": ["r²SCAN single point with band energies, 6 runs (2 atoms, 7×7×7 k-mesh): from 1 s (bands at 84 k-points) to 2 s (bands at 320 k-points) on 4 vCPUs, summing to 9 s.", "BoltzTraP2, band interpolation and Boltzmann transport (2 atoms, 4 bands, 401 irreducible k-points): 68 s on 4 vCPUs (AMD EPYC).", "Together these used 5.1 vCPU-minutes."]}}